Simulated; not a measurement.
{"formula": "La4MgMo2O12", "space_group": "P-1", "property": "band gap and magnetic moments under pressure", "method": {"name": "r²SCAN+U (U = 2.7 eV on Mo), from cells of slightly less and more volume with the shape and atoms relaxed, at 0 K", "program": "dft", "known_error": "In our tests of r²SCAN on nine mostly stiff crystals without moments, the gap's dE/d ln V was on average 1.0 eV from the measured one and its dE/dP 7 meV per GPa, though a soft crystal's error per GPa can be many times that, and those tests say nothing of a magnet's slopes."}, "notes": ["The remaining notes are on the crystal's structure and ground state.", "The gap in r²SCAN+U may be too narrow, but a U on Mo or W can also open a gap in a crystal that is really a metal.", "r²SCAN+U can choose the wrong magnetic order, or give one to a crystal that really has none.", "A U can give moments to a compound with one d electron that really has none, as it does the metal SrVO₃, and VO₂, whose ions really pair."], "structure": {"cell": {"a": 5.608, "b": 5.841, "c": 7.922, "alpha": 91.18, "beta": 91.96, "gamma": 90.88}, "sites": [["La", "2i", 0.0351, 0.5611, 0.2553], ["La", "2i", 0.4932, 0.0668, 0.263], ["Mg", "1a", 0, 0, 0], ["Mo", "1b", 0, 0, 0.5], ["Mo", "1e", 0.5, 0.5, 0], ["O", "2i", 0.0932, 0.0316, 0.7499], ["O", "2i", 0.1627, 0.277, 0.455], ["O", "2i", 0.215, 0.297, 0.0561], ["O", "2i", 0.294, 0.8288, 0.4511], ["O", "2i", 0.3021, 0.7843, 0.0582], ["O", "2i", 0.3904, 0.5226, 0.7755]], "relaxed_in": "r²SCAN+U (U = 2.7 eV on Mo)", "starting_structure": "a calculated one from the Materials Project"}, "values": {"gap_slope_with_pressure_meV_per_GPa": -16.2, "gap_slope_with_log_volume_eV": 1.71, "least_direct_gap_slope_with_log_volume_eV": 1.67, "log_moment_slope_with_log_volume": 0.33, "hydrostatic_bulk_modulus_GPa": 106}, "ground_state": {"method": "r²SCAN+U", "program": "dft", "energy_above_hull_meV_per_atom": 46, "band_gap_eV": 1.52, "magnetic_order": "antiferromagnetic"}, "notes_on_the_results": {"notes": ["With 2% less and more volume (steps of 0.02 in ln V), and the shape and atoms relaxed, in the same magnetic order, the pressure changes by +2.19 and −2.04 GPa, which is a bulk modulus of 106 GPa. Each 1% of volume changes a by 0.24%, b by 0.48% and c by 0.29%, and the angles too.", "The r²SCAN+U gap changes by −35 meV when squeezed and by +33 meV when stretched, so dE/d ln V is 1.71 eV and dE/dP is −16.2 meV per GPa.", "The least direct gap changes by −34 meV when squeezed and by +33 meV when stretched, so its dE/d ln V is 1.67 eV and its dE/dP is −15.8 meV per GPa.", "The integral of the spin density's size, which is 0.13 μB per atom, changes by −0.68% when squeezed and by +0.64% when stretched, so d ln m/d ln V is 0.33."]}, "run_times": {"this_property": ["r²SCAN+U relaxation in a fixed cell, 9 runs (38 atoms, 90 k-points, spin-polarised): from 1.8 min (3 steps) to 3.6 min (7 steps) on 16 vCPUs (AMD EPYC), summing to 24 min.", "r²SCAN+U single point with band energies, 3 runs (38 atoms, 90 k-points, bands at 57 k-points, spin-polarised): 61 s to 1.7 min each on 16 vCPUs (AMD EPYC), summing to 4.0 min.", "Together these used 7.5 vCPU-hours."]}}